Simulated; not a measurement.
{"formula": "KTl2CrCl6", "space_group": "P2_1/c", "property": "electric field gradients and quadrupole couplings", "method": {"name": "r²SCAN+U+rVV10 (U = 1 eV on Cr)", "program": "dft", "known_error": "In our tests on 74 crystals, none a known magnet or with a U, 83 quadrupole couplings lay typically 10% from the measured ones, but small ones can be far off, and in four salts with nearly degenerate d orbitals Fe's Mössbauer splittings were mostly 1.6 to 3 times too large."}, "notes": ["The gradients are for atoms at rest. Vzz is the tensor's principal value of largest size. A coupling is the size of eQVzz/h, for the isotope's tabulated quadrupole moment Q (Stone, IAEA, INDC(NDS)-0833, 2021). A site's number counts its element's sites in the structure's order.", "Spin–orbit coupling is left out, which can move the gradients at and beside Tl. In our tests it moved some heavy elements' by next to nothing, and Bi's in Bi₂Se₃ by over half.", "We haven't compared a gradient at Tl with measurement, so the known error doesn't cover it.", "The gradients are those of the magnetic state, whose order, uneven filling of the orbitals or slight distortion can give a site a gradient or an asymmetry that the structure's symmetry forbids. Where it makes a site's atoms differ, the largest is given. An NQR line leaves out the hyperfine field of that order, which would split it.", "The remaining notes are on the crystal's structure and ground state.", "In our tests on five chlorides and bromides, the gap in r²SCAN with a U was up to 1.5 eV too narrow.", "r²SCAN+U+rVV10 can choose the wrong magnetic order, or give one to a crystal that really has none."], "caution": "The crystal's structure or ground state is in some doubt; see the notes after the results.", "structure": {"cell": {"a": 6.846, "b": 7.754, "c": 12.205, "beta": 122.21}, "sites": [["K", "2a", 0, 0, 0], ["Tl", "4e", 0.2151, 0.0758, 0.7486], ["Cr", "2d", 0.5, 0, 0.5], ["Cl", "4e", 0.1776, 0.1565, 0.4685], ["Cl", "4e", 0.2933, 0.738, 0.4511], ["Cl", "4e", 0.37, 0.0329, 0.2792]], "relaxed_in": "r²SCAN+U+rVV10 (U = 1 eV on Cr)", "starting_structure": "a calculated one from the Alexandria database"}, "values": {"sites": {"K": {"Vzz_1e21_V_per_m2": 0.96, "asymmetry": 0.39, "isotope": "39K", "quadrupole_coupling_size_MHz": 1.4, "highest_NQR_line_MHz": 0.72}, "Tl": {"Vzz_1e21_V_per_m2": -3.51, "asymmetry": 0.33}, "Cr": {"Vzz_1e21_V_per_m2": 0.145, "asymmetry": 0.67, "isotope": "53Cr", "quadrupole_coupling_size_MHz": 0.526, "highest_NQR_line_MHz": 0.282}, "Cl1": {"Vzz_1e21_V_per_m2": 10.4, "asymmetry": 0.16, "Vzz_axis": "towards a neighbouring Cr", "isotope": "35Cl", "quadrupole_coupling_size_MHz": 20.6, "highest_NQR_line_MHz": 10.3}, "Cl2": {"Vzz_1e21_V_per_m2": 11.6, "asymmetry": 0.21, "Vzz_axis": "towards a neighbouring Cr", "isotope": "35Cl", "quadrupole_coupling_size_MHz": 22.8, "highest_NQR_line_MHz": 11.5}, "Cl3": {"Vzz_1e21_V_per_m2": 10.4, "asymmetry": 0.3, "Vzz_axis": "towards a neighbouring Cr", "isotope": "35Cl", "quadrupole_coupling_size_MHz": 20.5, "highest_NQR_line_MHz": 10.4}}}, "ground_state": {"method": "r²SCAN+U+rVV10", "program": "dft", "energy_above_hull_meV_per_atom": 23, "magnetic_order": "ferromagnetic", "kind_of_order_is_decided_in_this_method": false}, "notes_on_the_results": {"notes": ["By Löwdin's projections, Cl1's p orbital along the axis of Vzz holds 1.73 electrons, and the two across it 1.88 each on average; Cl2's p orbital along the axis of Vzz holds 1.72 electrons, and the two across it 1.90 each on average; Cl3's p orbital along the axis of Vzz holds 1.73 electrons, and the two across it 1.88 each on average. These counts move charge from anions to cations, so they compare only between sites with like neighbours, and to about 0.03 electron. In our tests an imbalance of under 0.2 electron followed the gradient poorly.", "The remaining notes are on the crystal's structure and ground state.", "The magnetic order is undecided, since the lowest states are too close to rank with confidence.", "The gap depends on the order: in r²SCAN+U+rVV10 and on the same k-points, another state, with opposed spins and no net moment, has a gap that is 0.11 eV wider."]}, "run_times": {"this_property": ["r²SCAN+U+rVV10 single point with electric field gradients (20 atoms, 72 k-points, spin-polarised): 51 s on 16 vCPUs (Intel Xeon).", "r²SCAN+U+rVV10 single point (20 atoms, 72 k-points, spin-polarised): 87 s on 16 vCPUs (Intel Xeon).", "Together these used 37 vCPU-minutes."]}}